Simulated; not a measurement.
{"formula": "RbLa2C6O6N6Cl", "space_group": "P6_3/m", "property": "band gap under pressure", "method": {"name": "r²SCAN, from cells of slightly less and more volume with the shape and atoms relaxed, at 0 K", "program": "dft", "known_error": "In our tests of r²SCAN on nine mostly stiff crystals without moments, the gap's dE/d ln V was on average 1.0 eV from the measured one and its dE/dP 7 meV per GPa, though a soft crystal's error per GPa can be many times that."}, "notes": ["The remaining notes are on the crystal's structure and ground state.", "The gap in r²SCAN is typically 20 to 30% too narrow, by our tests."], "caution": "Some of these results are doubtful; see the notes after them.", "values": {"gap_slope_with_pressure_meV_per_GPa": 41.0, "gap_slope_with_log_volume_eV": -2.07, "least_direct_gap_slope_with_log_volume_eV": null, "hydrostatic_bulk_modulus_GPa": 50.5}, "structure": {"cell": {"a": 6.788, "c": 14.672}, "sites": [["Rb", "2c", "1/3", "2/3", 0.25], ["La", "4f", "1/3", "2/3", 0.5517], ["C", "12i", 0.0456, 0.2131, 0.0958], ["O", "12i", 0.0807, 0.4158, 0.0834], ["N", "12i", 0.0465, 0.2214, 0.5991], ["Cl", "2d", "2/3", "1/3", 0.25]], "relaxed_in": "r²SCAN", "starting_structure": "a calculated one from the Materials Project"}, "ground_state": {"method": "r²SCAN", "program": "dft", "energy_above_hull_meV_per_atom": 11, "band_gap_eV": 4.84, "magnetic_order": "none"}, "notes_on_the_results": {"notes": ["With 2% less and more volume (steps of 0.02 in ln V), and the shape and atoms relaxed, the pressure changes by +1.08 and −0.94 GPa, which is a bulk modulus of 50.5 GPa. Each 1% of volume changes a by 0.14% and c by 0.72%.", "The r²SCAN gap changes by +39 meV when squeezed and by −44 meV when stretched, so dE/d ln V is −2.07 eV and dE/dP is 41.0 meV per GPa.", "The least direct gap changes by +34 meV when squeezed and by −44 meV when stretched. Those make no single slope. The squeezed side alone gives a dE/d ln V of −1.71 eV and the stretched side −2.19, and neither counts as a result."]}, "run_times": {"this_property": ["r²SCAN relaxation in a fixed cell, 5 runs (44 atoms, 108 k-points): from 17 s (1 step) to 48 s (7 steps) on 16 vCPUs (AMD EPYC), summing to 2.6 min.", "r²SCAN single point with band energies, 3 runs (44 atoms, 32 k-points, bands at 26 k-points): 15 to 19 s each on 16 vCPUs (AMD EPYC), summing to 52 s.", "Together these used 56 vCPU-minutes."]}}